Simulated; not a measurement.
{"formula": "KTlPaBr6", "space_group": "P-31c", "property": "refractive index and optical absorption", "method": {"name": "r²SCAN+rVV10 by independent particles, moved to HSE06's gap, without excitons, local fields, phonons or spin–orbit coupling", "program": "dft", "known_error": "We have no test on magnets, and in our tests on 54 other crystals with direct gaps over 1.2 eV, it missed the refractive index measured below the gap by 3% on average."}, "notes": ["Spin–orbit coupling, which is left out, splits a partly filled f shell, and may change the gap and this spectrum markedly.", "The onsets share the error of HSE06's gap. We have no test on such magnets, and in our tests on four magnetic dioxides of actinides HSE06 missed the measured gap by 0.3 eV on average.", "Coordinates of k are in the reciprocal axes of the conventional cell.", "The remaining notes are on the crystal's structure and ground state.", "Few compounds of Pa have been made, so a missing competing phase is likelier than usual.", "A partly filled 5f shell has several states in r²SCAN, and a calculation can end in one that is up to 0.1 eV per atom above the lowest, with another gap and another ranking of the magnetic orders.", "r²SCAN puts the filled 5f levels of protactinium too high and the empty ones too low, so the real gap may be much wider than r²SCAN's, as it was by 1.5 to 2 eV in our tests of three dioxides.", "With spin–orbit coupling a gap in r²SCAN+rVV10 is usually too narrow, so it needn't be nearer the real one than the gap without.", "r²SCAN+rVV10 can choose the wrong magnetic order, or give one to a crystal that really has none."], "caution": "Some of these results are doubtful; see the notes after them.", "values": {"refractive_index_at_long_wavelengths": 1.75, "electronic_permittivity": 3.07, "refractive_index_at_589_nm": 1.79, "refractive_index_at_589_nm_by_polarisation": {"across c": 1.79, "along c": 1.77}, "birefringence_at_long_wavelengths": 0.023, "birefringence_at_589_nm": 0.024, "abbe_number": 34, "onset_of_direct_absorption_at_1_per_μm_eV": 4.61, "onset_above_band_gap_eV": 1.29, "onset_of_direct_absorption_at_10_per_μm_eV": 5.54, "direct_absorption_at_589_nm_per_μm": 0, "efficiency_of_an_ideal_solar_cell_0.5_μm_thick_by_direct_absorption_percent": 0.1}, "structure": {"cell": {"a": 7.969, "c": 12.731}, "sites": [["K", "2c", "1/3", "2/3", 0.25], ["Tl", "2b", 0, 0, 0], ["Pa", "2d", "2/3", "1/3", 0.25], ["Br", "12i", 0.0423, 0.3803, 0.6238]], "relaxed_in": "r²SCAN+rVV10", "starting_structure": "a calculated one from the Alexandria database"}, "ground_state": {"method": "r²SCAN+rVV10", "program": "dft", "energy_above_hull_meV_per_atom": 45, "magnetic_order": "ferromagnetic", "kind_of_order_is_decided_in_this_method": false}, "notes_on_the_results": {"notes": ["Every transition is moved up by 2.08 eV, which makes the least direct gap 3.32 eV, as in HSE06. That is also its band gap.", "The transition across r²SCAN+rVV10's least direct gap, at a point near k = (0.33, 0.33, 0.44), is forbidden or nearly so: its Kane energy 2|p|²/m is under 0.01 eV. The first transition at that point whose mean Kane energy is 1 eV or more lies 2.73 eV higher.", "Direct absorption that is under 1 per μm, but can still matter in a thick piece, begins at the least direct gap of 3.32 eV.", "The polarisations' onsets lie close together: their spread, from where one reaches 1 per μm to where all do, is 0.05 eV.", "Up to 10 eV, the mean ε₂, smoothed by 0.1 eV, has peaks of 0.23 at 4.8 eV and 6.0 at 7.9 eV.", "The shift exceeds the gap that it corrects, so the strength of the absorption near the edge is uncertain. Where that absorption is strong, the index is uncertain too, even at long wavelengths. In a magnet one shift for all transitions is crude, and those within an ion's own shell, which colour many such crystals, are missing. With Tl and Pa, spin–orbit coupling could lower the edge by anything from almost nothing to about 1.2 eV, and no value from this spectrum is corrected for that. If p, d or f levels of Tl and Pa form a band edge, spin–orbit coupling mixes them, which can brighten a weak or forbidden transition, though not one that parity forbids. r²SCAN+rVV10 misplaces the f levels of Pa, so the transitions from or to them are unreliable.", "The remaining notes are on the crystal's structure and ground state.", "The ground state's moments on protactinium are the spins alone, without the orbital moments that spin–orbit coupling brings. The real moments on protactinium, and their order, may be quite different, or they may vanish.", "The magnetic order is undecided, since the lowest states are too close to rank with confidence. The spins lie 7.9 Å or more apart and hardly couple, so they would be paramagnetic at all but the lowest temperatures."]}, "run_times": {"this_property": ["HSE06 single point with band energies (18 atoms, 12 k-points, bands at 3 k-points, spin-polarised): 11 min on 16 vCPUs (Intel Xeon).", "HSE06 single point with band energies (18 atoms, 12 k-points, bands at 3 k-points, spin-polarised): 3.8 min on 32 vCPUs (Intel Xeon).", "PBEsol+U single point, 2 runs (18 atoms, 2×2×2 k-mesh, spin-polarised): 22 to 26 s each on 4 vCPUs (Intel Xeon).", "PBEsol+U search for the lowest filling of the orbitals (18 atoms, 2×2×2 k-mesh, spin-polarised, light settings): 19 s on 4 vCPUs (Intel Xeon).", "r²SCAN+rVV10 single point with independent-particle optics, 2 runs (18 atoms, 75 k-points, spin-polarised): 87 s (1 k-point for the optics, 56 empty bands) and 17 min (141 empty bands, k·p interpolation between the k-points) on 16 vCPUs (Intel Xeon).", "Together these used 9.7 vCPU-hours."]}}